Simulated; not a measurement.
{"formula": "La2SnO2S3", "space_group": "Pnma", "property": "Mössbauer parameters", "of": {"nucleus": "119Sn"}, "method": {"name": "r²SCAN", "program": "dft", "known_error": "In our tests its isomer shifts missed 27 measured ones by 0.12 mm/s on average, and its splittings were typically a quarter off, and too large for tin(II)."}, "notes": ["The parameters are for atoms at rest. Velocities are for the γ ray of 23.87 keV. The splitting has the sign of eQVzz, for the excited level's tabulated quadrupole moment Q of −132 mb (Stone, IAEA, INDC(NDS)-0833, 2021).", "The isomer shift is against CaSnO₃ or SnO₂, from the density at the nucleus by a straight line that is fitted to the measured shifts of 27 sites. How well it ranks similar crystals hasn't been tested.", "Spin–orbit coupling is left out, which can move the gradients at and beside Sn. In our tests it moved some heavy elements' by next to nothing, and Bi's in Bi₂Se₃ by over half.", "The remaining notes are on the crystal's structure and ground state.", "The gap in r²SCAN is typically 20 to 30% too narrow, by our tests."], "structure": {"cell": {"a": 5.895, "b": 19.171, "c": 5.882}, "sites": [["La", "8d", 0.2479, 0.063, 0.0019], ["Sn", "4c", 0.3462, 0.25, 0.4294], ["O", "8d", 0.0007, 0.0004, 0.7487], ["S", "4c", 0.2573, 0.25, 0.0186], ["S", "8d", 0.2437, 0.1339, 0.5128]], "relaxed_in": "r²SCAN", "starting_structure": "a calculated one from the Materials Project"}, "values": {"sites": {"Sn": {"isomer_shift_mm_per_s": 1.39, "quadrupole_splitting_mm_per_s": 1.47, "Vzz_1e21_V_per_m2": -17.2, "asymmetry": 0.4, "Vzz_axis": "along b"}}}, "ground_state": {"method": "r²SCAN", "program": "dft", "energy_above_hull_meV_per_atom": 0, "magnetic_order": "none"}, "notes_on_the_results": {"notes": ["By Löwdin's projections, Sn's valence shell holds 1.17 s and 1.97 p electrons, of which the p orbital along the axis of Vzz holds 0.71 electrons, and the two across it 0.63 each on average. These counts move charge from anions to cations, so they compare only between sites with like neighbours, and to about 0.03 electron. In our tests an imbalance of under 0.2 electron followed the gradient poorly. In a few test crystals an s electron was worth about +3.6 mm/s of shift, and a p electron −0.4."]}, "run_times": {"this_property": ["r²SCAN single point with electric field gradients (32 atoms, 80 k-points): 17 s on 16 vCPUs (AMD EPYC).", "r²SCAN single point (32 atoms, 80 k-points): 23 s on 16 vCPUs (AMD EPYC).", "Together these used 11 vCPU-minutes."]}}